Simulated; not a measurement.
{"formula": "Ag2AuGeTe4", "space_group": "I-42m", "property": "Bader charges", "method": {"name": "r²SCAN+rVV10, with Bader's analysis of the density", "program": "our DFT code", "known_error": "In our tests on over 100 crystals, our DFT code's and VASP's mean charges of an element differed by 0.01 e in the median, and by about 0.3 e at most, in perchlorates, where our DFT code's match a calculation with all the electrons."}, "notes": ["A Bader charge is not an oxidation state: in a salt it's usually smaller, and in an alloy it also counts how the atoms share the space.", "Our own script averages the atoms' charges, and gives any maximum of the density on a bond between two like atoms of a non-metal or metalloid to those atoms.", "Electrons between the atoms, as in an electride, count as an atom's unless the density has a maximum there.", "The values leave out spin–orbit coupling."], "values": {"mean_charges_e": {"Ag": 0.11, "Au": -0.24, "Ge": 0.42, "Te": -0.1}, "mean_basin_volumes_Å3": {"Ag": 24.6, "Au": 28.8, "Ge": 21.3, "Te": 35.6}}, "structure": {"cell": {"a": 6.148, "c": 12.776}, "sites": [["Ag", "4d", 0, 0.5, 0.25], ["Au", "2a", 0, 0, 0], ["Ge", "2b", 0, 0, 0.5], ["Te", "8i", 0.2444, 0.2444, 0.3793]], "relaxed_in": "r²SCAN+rVV10", "starting_structure": "a calculated one from the Alexandria database"}, "ground_state": {"method": "r²SCAN+rVV10", "program": "our DFT code", "energy_above_hull_meV_per_atom": 57, "magnetic_order": "none"}, "run_times": {"this_property": ["Our DFT code, r²SCAN+rVV10 single point with Bader charges (8 atoms, 392 k-points): 43 s on 4 vCPUs (AMD EPYC)."]}}